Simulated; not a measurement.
{"material": "amorphous SiO₂/largely crystalline HfO₂ with an oxide layer of 75% Li and 25% Pb", "family": "dipole layers between amorphous silica and largely crystalline hafnia", "design": {"dopant": "Li", "codopant": "Pb", "share": 25}, "added_cations_1e14_per_cm2": {"Li": 5.44, "Pb": 1.81}, "method": "Learned potentials made this structure. NEP89 quenched the two films, and PET-MAD relaxed them, and then, with every mass set to 25 u, melted the middle of the stack at 5000 K, held it at 3200 K for 4.5 ps, cooled it to 1400 K in 9 ps and then to 100 K, and relaxed it. r²SCAN at 500 eV (PAW, Γ point, dipole correction) then relaxed it for up to 12 steps, towards 0.12 eV/Å. Atoms tagged 0 stayed where the potentials put them, and those tagged 2 moved as one body. The undoped stacks' and crystalline oxides' values were calculated beforehand in the DFT code, with the same PAW files. A threshold shift is the vacuum step of a blank, which is the same stack with a layer of HfO₂, less this stack's.", "check_against_measurements": "This method missed its check: for six elements, differences between mean shifts were 0.32 V off, where 0.25 was allowed and predicting no change gives 0.44. That supports a large change's direction, and not its size. The other quantities are unchecked. No measured shift was compared for Li. No measured shift was compared for Pb.", "limits": "There is no silicon channel, gate metal or fixed charge, and the layer was put at the interface by hand. The potentials have no explicit long-range electrostatics. PET-MAD's energies favour large dipoles more than r²SCAN's do, so it probably exaggerates differences between layers. The slab's free faces can set its gap. The melt's height is fixed by an assumed volume for each oxide, which the added thickness mostly repeats.", "note": "This is one small glass. Its step scatters from glass to glass by 0.6 to 1.2 V, depending on the layer, so only the mean of many is a prediction. A state's shares are as the DFT code divides it among the atoms, and another division would give other shares.", "zero_of_the_shifts": "The blank only adds HfO₂ to HfO₂, which should shift nothing, yet its vacuum step lies 0.26 ± 0.05 V from that of the stack with no layer, for an unknown cause. So the zero of these shifts is unsure by about that much, and those from the blank were mostly more negative than the measured ones.", "threshold_shift_of_all_cells_V": {"mean": -0.996, "standard_error": 0.079, "cells": 126, "mean_from_the_stack_with_no_layer": -0.726}, "r2SCAN": {"vacuum_step_hafnia_less_silica_eV": -0.869, "slab_gap_eV": 4.153, "highest_filled_state_shares": {"O": 0.95, "Si": 0.0, "Hf": 0.04, "Li": 0.0, "Pb": 0.0}, "lowest_empty_state_shares": {"O": 0.39, "Si": 0.02, "Hf": 0.18, "Li": 0.02, "Pb": 0.4}, "threshold_shift_V": -1.13, "largest_force_left_eV_per_angstrom": 0.047, "dopants": {"Li": {"effective_coordination_number": 3.35, "oxygen_bond_angstrom": 1.967, "share_of_its_oxygens_on_Si": 0.57, "share_of_its_oxygens_on_Hf": 0.67}, "Pb": {"effective_coordination_number": 3.4, "oxygen_bond_angstrom": 2.351, "share_of_its_oxygens_on_Si": 0.86, "share_of_its_oxygens_on_Hf": 0.43}}, "Si_O_Si_bridges": 41, "oxygens_on_one_Si": 14, "O_O_bonds": 0}, "HSE06_on_that_structure": {"vacuum_step_hafnia_less_silica_eV": -0.979, "slab_gap_eV": 5.172}, "structure_from_the_learned_potentials": {"cell_angstrom": [10.5, 10.5, 28.0], "elements": "O O O O Si O O Si O O O Si O O Si O O Si O O O O O O O O O O Si O Si O Si O O Si O Si O O O O Si O Si O O Si O O Si Si Si O O Si O O O O O Si Si O Si Si O Si Si Si O O O O O O O O O O O Hf Hf O Hf Hf O O O O O O O O O O O O O Hf O Hf O Hf O O O Hf O O O O Hf O O O O O Hf O Hf O Hf Hf Hf Hf Hf Hf Hf Hf O O O Hf Hf O O Hf O O O Hf O Hf Li Pb O O Li Li Li Li O Li Pb O O", "tags": "1011110101001111001100110100100110001000100101010101011100000001010010011121111122212121112221212222221212111222111122121121111121221222222211121111111111111", "positions_angstrom": [[0.938, 1.846, 9.939], [8.316, 8.392, 5.437], [2.383, 5.266, 12.055], [4.547, 3.795, 11.847], [5.118, 2.284, 11.65], [6.224, 5.71, 13.915], [6.318, 6.711, 5.259], [1.998, 5.712, 13.659], [1.421, 1.264, 5.513], [6.475, 10.484, 10.303], [6.534, 1.057, 5.938], [5.37, 5.598, 5.95], [4.0, 9.579, 10.175], [4.755, 6.469, 11.878], [8.588, 7.43, 10.921], [10.183, 2.354, 12.16], [9.181, 1.003, 5.579], [1.27, 0.757, 8.81], [8.121, 0.275, 12.495], [8.826, 1.243, 10.184], [0.269, 9.429, 5.713], [5.67, 9.144, 5.745], [9.746, 7.781, 11.968], [3.165, 7.554, 8.794], [2.613, 5.385, 7.554], [2.062, 7.956, 11.144], [7.86, 4.992, 8.115], [8.038, 2.604, 7.295], [3.91, 5.209, 11.376], [3.978, 0.631, 5.713], [2.709, 4.539, 6.169], [7.326, 6.914, 11.8], [2.681, 8.694, 9.856], [3.137, 3.019, 6.467], [5.168, 0.045, 8.011], [8.206, 8.943, 8.338], [1.483, 9.761, 9.439], [0.126, 0.5, 6.096], [1.202, 4.577, 5.577], [2.591, 0.856, 7.883], [6.744, 2.296, 11.462], [9.595, 8.329, 7.759], [6.825, 8.054, 6.02], [3.969, 5.224, 9.751], [2.78, 1.459, 6.382], [4.507, 1.638, 10.256], [8.992, 4.563, 5.775], [6.005, 6.933, 12.824], [10.44, 6.802, 5.785], [5.828, 8.346, 13.507], [10.389, 5.257, 6.258], [8.668, 9.169, 16.082], [3.793, 6.082, 8.394], [9.247, 6.215, 10.026], [9.564, 3.712, 9.92], [7.541, 0.897, 11.121], [3.939, 5.173, 5.282], [8.042, 10.459, 7.772], [7.034, 8.044, 7.649], [0.086, 0.824, 7.708], [4.993, 6.322, 7.351], [9.786, 8.22, 6.144], [7.77, 4.099, 6.765], [8.24, 8.66, 9.923], [9.235, 4.966, 8.984], [5.012, 0.202, 9.627], [6.305, 4.276, 6.107], [5.329, 0.082, 6.388], [9.99, 2.301, 10.569], [7.97, 1.132, 6.66], [10.423, 5.112, 7.892], [4.785, 1.437, 12.98], [7.06, 1.594, 17.676], [1.497, 3.08, 17.337], [5.852, 7.112, 22.687], [7.28, 4.291, 17.978], [4.712, 3.634, 19.103], [1.734, 0.334, 18.23], [4.793, 10.412, 19.019], [9.984, 7.141, 18.99], [8.614, 1.86, 20.925], [1.894, 8.857, 22.314], [4.48, 0.108, 21.214], [8.533, 0.025, 15.145], [9.728, 3.61, 21.214], [5.67, 5.387, 18.6], [5.892, 5.355, 20.731], [4.773, 5.538, 16.832], [6.025, 3.017, 15.457], [7.247, 6.765, 18.529], [8.294, 7.106, 22.74], [3.042, 0.108, 22.738], [3.365, 5.358, 20.926], [3.366, 6.015, 14.43], [0.601, 7.11, 22.686], [9.604, 2.032, 17.013], [5.852, 3.608, 22.689], [0.644, 8.856, 20.728], [3.042, 3.608, 22.741], [1.894, 5.358, 22.313], [8.293, 0.107, 22.738], [7.146, 8.857, 22.315], [2.269, 8.387, 17.703], [1.894, 1.856, 22.314], [9.448, 4.792, 16.56], [0.642, 5.358, 20.727], [7.641, 9.319, 17.369], [0.542, 8.951, 18.484], [4.701, 7.112, 19.103], [3.365, 1.859, 20.925], [8.616, 8.857, 20.924], [8.614, 5.359, 20.924], [9.022, 5.443, 18.425], [9.8, 3.699, 19.139], [1.062, 4.51, 14.247], [8.788, 3.03, 14.69], [8.293, 3.609, 22.741], [5.892, 1.85, 20.732], [3.394, 10.056, 17.268], [0.642, 1.849, 20.73], [0.382, 3.32, 15.787], [0.652, 1.724, 14.573], [7.145, 1.856, 22.316], [6.157, 8.552, 18.519], [4.436, 1.65, 14.96], [7.834, 3.025, 16.513], [0.457, 1.912, 18.574], [4.827, 4.777, 15.044], [4.479, 3.609, 21.218], [5.39, 1.823, 18.59], [3.042, 7.108, 22.739], [5.893, 8.856, 20.731], [9.852, 0.137, 19.115], [9.73, 0.109, 21.212], [7.145, 5.358, 22.316], [3.365, 8.858, 20.924], [0.602, 3.61, 22.683], [4.48, 7.11, 21.215], [5.852, 0.109, 22.687], [0.601, 0.108, 22.686], [4.203, 1.533, 17.053], [9.34, 1.369, 13.842], [4.921, 8.669, 16.979], [9.73, 7.109, 21.212], [1.354, 2.875, 13.132], [0.98, 8.99, 12.755], [3.551, 10.326, 15.279], [10.14, 9.074, 16.731], [7.429, 9.322, 13.666], [0.805, 6.549, 11.162], [3.656, 7.145, 17.416], [4.736, 8.75, 14.938], [8.355, 7.974, 15.054], [8.493, 0.473, 17.91], [9.132, 6.182, 14.089], [1.011, 6.987, 13.671], [3.463, 3.276, 14.724]]}, "structure_after_r2SCAN": {"cell_angstrom": [10.5, 10.5, 28.0], "elements": "O O O O Si O O Si O O O Si O O Si O O Si O O O O O O O O O O Si O Si O Si O O Si O Si O O O O Si O Si O O Si O O Si Si Si O O Si O O O O O Si Si O Si Si O Si Si Si O O O O O O O O O O O Hf Hf O Hf Hf O O O O O O O O O O O O O Hf O Hf O Hf O O O Hf O O O O Hf O O O O O Hf O Hf O Hf Hf Hf Hf Hf Hf Hf Hf O O O Hf Hf O O Hf O O O Hf O Hf Li Pb O O Li Li Li Li O Li Pb O O", "tags": "1011110101001111001100110100100110001000100101010101011100000001010010011121111122212121112221212222221212111222111122121121111121221222222211121111111111111", "positions_angstrom": [[0.976, 1.901, 9.885], [8.316, 8.392, 5.437], [2.492, 5.26, 11.966], [4.686, 3.819, 11.822], [5.236, 2.308, 11.587], [6.343, 5.688, 13.839], [6.318, 6.711, 5.259], [2.12, 5.653, 13.574], [1.421, 1.264, 5.513], [6.507, 10.483, 10.283], [6.534, 1.057, 5.938], [5.37, 5.598, 5.95], [4.013, 9.614, 10.173], [4.852, 6.486, 11.818], [8.667, 7.437, 10.898], [10.252, 2.333, 12.095], [9.181, 1.003, 5.579], [1.27, 0.757, 8.81], [8.178, 0.272, 12.446], [8.903, 1.189, 10.13], [0.269, 9.429, 5.713], [5.67, 9.144, 5.745], [9.825, 7.806, 11.931], [3.167, 7.547, 8.825], [2.613, 5.385, 7.554], [2.124, 7.994, 11.186], [7.86, 4.992, 8.115], [8.038, 2.604, 7.295], [4.023, 5.212, 11.327], [3.978, 0.631, 5.713], [2.709, 4.539, 6.169], [7.421, 6.862, 11.744], [2.703, 8.714, 9.876], [3.137, 3.019, 6.467], [5.168, 0.045, 8.011], [8.206, 8.943, 8.338], [1.49, 9.772, 9.457], [0.126, 0.5, 6.096], [1.202, 4.577, 5.577], [2.591, 0.856, 7.883], [6.856, 2.32, 11.356], [9.595, 8.329, 7.759], [6.825, 8.054, 6.02], [4.051, 5.196, 9.709], [2.78, 1.459, 6.382], [4.576, 1.679, 10.21], [8.992, 4.563, 5.775], [6.116, 6.916, 12.764], [10.44, 6.802, 5.785], [5.982, 8.334, 13.439], [10.389, 5.257, 6.258], [8.912, 9.073, 15.984], [3.793, 6.082, 8.394], [9.309, 6.228, 9.996], [9.531, 3.703, 9.911], [7.605, 0.885, 11.07], [3.939, 5.173, 5.282], [8.042, 10.459, 7.772], [7.034, 8.044, 7.649], [0.086, 0.824, 7.708], [4.993, 6.322, 7.351], [9.786, 8.22, 6.144], [7.77, 4.099, 6.765], [8.267, 8.667, 9.919], [9.235, 4.966, 8.984], [5.04, 0.218, 9.622], [6.305, 4.276, 6.107], [5.329, 0.082, 6.388], [10.017, 2.298, 10.515], [7.97, 1.132, 6.66], [10.423, 5.112, 7.892], [4.939, 1.43, 12.898], [7.287, 1.534, 17.553], [1.742, 2.99, 17.198], [6.141, 7.073, 22.564], [7.544, 4.252, 17.894], [4.983, 3.593, 18.985], [1.985, 0.276, 18.149], [5.056, 10.358, 18.91], [10.25, 7.099, 18.87], [8.903, 1.822, 20.802], [2.183, 8.819, 22.191], [4.77, 0.07, 21.092], [8.76, -0.076, 15.046], [10.017, 3.572, 21.091], [5.925, 5.348, 18.484], [6.181, 5.316, 20.608], [4.992, 5.503, 16.734], [6.198, 2.997, 15.376], [7.503, 6.729, 18.396], [8.582, 7.068, 22.617], [3.331, 0.069, 22.615], [3.654, 5.32, 20.803], [3.487, 5.946, 14.345], [0.89, 7.072, 22.563], [9.823, 1.995, 16.908], [6.141, 3.569, 22.566], [0.933, 8.818, 20.606], [3.331, 3.569, 22.619], [2.182, 5.319, 22.191], [8.582, 0.069, 22.615], [7.435, 8.818, 22.192], [2.518, 8.331, 17.594], [2.183, 1.817, 22.191], [9.69, 4.758, 16.436], [0.931, 5.32, 20.605], [7.9, 9.265, 17.268], [0.798, 8.903, 18.369], [4.968, 7.075, 18.986], [3.654, 1.821, 20.802], [8.905, 8.819, 20.802], [8.902, 5.32, 20.801], [9.282, 5.408, 18.317], [10.076, 3.661, 19.014], [1.203, 4.424, 14.109], [8.94, 2.969, 14.594], [8.582, 3.571, 22.618], [6.181, 1.811, 20.609], [3.635, 10.007, 17.178], [0.931, 1.811, 20.607], [0.594, 3.242, 15.687], [0.811, 1.655, 14.445], [7.434, 1.818, 22.193], [6.404, 8.511, 18.405], [4.612, 1.621, 14.886], [8.034, 2.988, 16.424], [0.698, 1.857, 18.462], [4.971, 4.728, 14.966], [4.768, 3.571, 21.095], [5.634, 1.772, 18.486], [3.331, 7.069, 22.616], [6.182, 8.817, 20.608], [10.095, 0.094, 18.984], [10.02, 0.07, 21.09], [7.434, 5.319, 22.193], [3.654, 8.82, 20.802], [0.891, 3.571, 22.561], [4.769, 7.071, 21.092], [6.141, 0.071, 22.564], [0.89, 0.07, 22.563], [4.439, 1.479, 16.964], [9.484, 1.315, 13.756], [5.17, 8.633, 16.863], [10.019, 7.07, 21.09], [1.452, 2.804, 13.007], [1.037, 8.96, 12.843], [3.737, 10.29, 15.189], [10.398, 8.987, 16.601], [7.601, 9.267, 13.606], [0.872, 6.593, 11.194], [3.899, 7.102, 17.327], [4.924, 8.735, 14.877], [8.558, 7.871, 14.975], [8.749, 0.437, 17.753], [9.232, 6.027, 14.037], [1.097, 6.9, 13.603], [3.603, 3.219, 14.678]]}, "run_times": ["melt and quench of 2 cells with the learned potential PET-MAD, 64 runs (157 atoms): 3,296 to 5,521 s each on 4 vCPUs (AMD EPYC, Intel Xeon).", "r²SCAN relaxation, 126 runs (157 atoms): 100 to 691 s each on 16 vCPUs (AMD EPYC, Intel Xeon).", "HSE06 single point, 4 runs (157 atoms): 333 to 671 s each on 16 vCPUs (AMD EPYC, Intel Xeon)."]}